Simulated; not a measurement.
{"property": "adsorption energy", "adsorbate": "Ti(OMe)4", "adsorbate_name": "tetramethoxotitanium", "adsorbate_formula": "C4H12O4Ti", "surface": "bare TiN(100)", "series": ["Adsorption of compounds of Ti on bare TiN(100), changing the ligands", "Adsorption of Ti(OMe)4 on the metals, nitrides and oxides that meet in selective deposition, changing the surface"], "definition": "The energy of the slab with one adsorbate, less those of the relaxed clean slab and the free adsorbate, so that a negative one means binding. It has no zero-point, thermal or spin–orbit term.", "method": "Plane-wave PAW DFT, with a dipole correction and Gaussian smearing of 0.2 eV, extrapolated to none. r²SCAN+rVV10 relaxed the slabs at a cutoff of 570 eV with a shifted 2×2 mesh, and their energies are single points with a Γ-centred 3×3 mesh. rev-vdW-DF2 and vdW-DF2 each relaxed the lowest structure and its references again, with no search of its own (so a looser form may be lower in it) and with the slab scaled to its own lattice, at 510 eV (570 for vdW-DF2). The free adsorbate is in a box, at Γ with 0.01 eV of smearing, relaxed from a conformer that the learned potential OrbMol chose. The DFT code's cutoffs are the middle of a smooth edge, and its single points have its search for lower electronic states. The slab's runs have no spin, and that with the adsorbate was tested for a magnetic state.", "slab": "The slab was cut from the bulk crystal, with 4 atomic layers. The lowest 2 are held at the bulk's places. Its cell has 52 Ti and 52 N, and one adsorbate on one side, which is 0.86 per nm².", "search": "The learned potential PET-MAD with D3 and another learned potential proposed poses from 240 starts and 48 further moves. DFT took a few steps in 10 trials, and went on to relax 3. The search was for the whole molecule, and didn't look for its reactions, whose products may lie much lower. Starts were put in contact, so a barrier may lie between the gas and a structure here.", "known_errors": "Against 5 measured energies of small molecules on RuO₂, IrO₂ and TiN, r²SCAN+rVV10 failed our check. It missed them by 0.47 eV on average (41% of their mean), mostly binding too strongly. The other methods' errors in the energies were 31% in rev-vdW-DF2, 17% in vdW-DF2 and 36% in RPBE. None of those adsorbates had Ti. Against the RPA on its own structures, on Cu, Ru, Mo and TiN, r²SCAN+rVV10 bound molecules more strongly by 0.42 eV on average (44%, in 38 cases), and atoms and radicals by 0.45 eV (12%, in 17). rev-vdW-DF2 did so by 21% and 13%. In 70 random cases, two searches that were at least as thorough as this one differed by over 0.05 eV in five (by up to 1.2 eV, or about 50%), and in a sixth only one of them found a minimum with the molecule whole. So a lower structure is missed in a few per cent or more. In 25 cases, 1.3 to 2 times the area moved the energy by 0.02 eV on average (1%), and 0.19 at most. On ten metallic faces two more held layers moved CO's and O's energies by 0.06 eV on average (2%), and by 0.13 at most. ", "notes": ["The energies count from a single molecule, but its vapour can be largely dimers or larger clusters, from which it would bind less strongly."], "adsorption_energy_eV": {"r²SCAN+rVV10": -4.33, "rev-vdW-DF2": -3.74, "vdW-DF2": -3.36}, "agreement": "The 3 functionals agree on the sign. They span 0.97 eV, or 22% of r²SCAN+rVV10's value.", "log10_of_the_desorption_rate_per_s": {"about": "Only an estimate, which takes the binding energy for the barrier. Its prefactor of 1e16 per second is assumed, and could be off by two or three powers of ten. Each 0.1 eV of error in the energy is about another, and r²SCAN+rVV10 mostly binds too strongly, so the true rate is probably higher, and may lie outside the range. A reaction may come first.", "150 °C": {"r²SCAN+rVV10": -36, "range_over_the_functionals": [-36, -24]}, "300 °C": {"r²SCAN+rVV10": -22, "range_over_the_functionals": [-22, -14]}}, "in_r²SCAN+rVV10": {"geometry": {"about": "A bond here is a distance within 0.4 Å of the sum of two covalent radii, or 0.3 Å with H.", "binding": "Its Ti is bonded to 1 N of the surface; 4 of its O are each bonded to 1 Ti of the surface.", "bonds_to_the_surface": {"adsorbate Ti (which had bonds to 4 O) to surface N (which had bonds to 5 Ti)": {"ang": [1.89], "bond_index_ICOBI": [0.93]}, "adsorbate O (which had bonds to 1 C and 1 Ti) to surface Ti (which had 5 N among its neighbours)": {"ang": [2.12, 2.12, 2.12, 2.12], "bond_index_ICOBI": [0.37, 0.37, 0.37, 0.37]}}, "height_of_its_lowest_Ti_over_the_outermost_N_and_Ti_ang": 1.96, "its_most_changed_bonds_free_and_adsorbed_ang": {"Ti–O": [[1.804, 1.986], [1.804, 1.985], [1.804, 1.985], [1.804, 1.985]]}, "largest_move_in_the_slab_but_for_H_ang": {"Ti": 0.16}, "shortest_distance_to_its_periodic_images_ang": 3.01}, "parts_of_the_energy_eV": {"straining_the_slab": 0.76, "straining_the_adsorbate": 2.94, "between_its_periodic_images_without_the_slab": -0.01, "joining_the_two_in_those_shapes": -8.02}, "rVV10's_term_within_the_whole_eV": -0.92, "bader_charges_e": {"net_on_the_adsorbate's_atoms": -0.74, "at_its_closest_bonds_before_and_after": {"adsorbate Ti (which had bonds to 4 O)": [2.26, 2.01], "surface N (which had bonds to 5 Ti)": [-1.78, -1.8], "adsorbate O (which had bonds to 1 C and 1 Ti)": [-1.17, -1.24], "surface Ti (which had 5 N among its neighbours)": [1.84, 1.89]}}, "dipole_of_the_free_adsorbate_debye": 0.04, "work_function_clean_and_covered_eV": [2.78, 2.38], "d_band_centre_of_the_clean_site_from_the_fermi_level_eV": {"Ti": 0.83}, "other_relaxed_structures": [{"binding": "Its Ti is bonded to 1 N of the surface; 4 of its O are each bonded to 1 Ti of the surface.", "closest_bonds": ["adsorbate Ti (which had bonds to 4 O) to surface N (which had bonds to 5 Ti), 1.90 Å", "adsorbate O (which had bonds to 1 C and 1 Ti) to surface Ti (which had 5 N among its neighbours), 2.10 Å"], "energy_from_the_same_zero_eV": -4.25}], "structure": {"about": "In Å, from the slab's nearest atom, with z along the outward normal.", "cell_ang": [[10.77, 0.0, 0.0], [0.0, 10.77, 0.0], [0.0, 0.0, 30.0]], "adsorbate": ["Ti 0.00 0.00 1.89", "C -2.87 0.30 2.92", "O -1.94 -0.35 2.09", "H -2.85 1.38 2.75", "H -3.88 -0.08 2.72", "H -2.64 0.11 3.98", "C 2.87 -0.30 2.92", "O 1.94 0.35 2.09", "H 3.88 0.10 2.74", "H 2.87 -1.38 2.74", "H 2.63 -0.12 3.98", "C -0.29 -2.87 2.92", "O 0.36 -1.94 2.09", "H -1.38 -2.86 2.75", "H -0.11 -2.64 3.98", "H 0.09 -3.88 2.73", "C 0.30 2.87 2.92", "O -0.35 1.94 2.09", "H 1.38 2.84 2.76", "H 0.10 2.65 3.98", "H -0.07 3.88 2.71"], "nearest_atoms_of_the_slab": ["N 0.00 0.00 0.00", "Ti -0.42 2.15 -0.02", "Ti 0.42 -2.15 -0.02", "Ti 2.15 0.42 -0.02", "Ti -2.15 -0.42 -0.02", "N 2.51 -1.67 -0.04", "N -0.84 4.17 0.00", "N -1.67 -2.51 -0.04", "N -2.51 1.67 -0.04", "N -4.17 -0.84 0.00", "N 1.67 2.51 -0.04", "N 0.84 -4.17 0.00", "N 4.17 0.84 0.00", "Ti 1.25 4.58 -0.16", "Ti -4.58 1.25 -0.16", "Ti -1.25 -4.58 -0.16", "Ti 4.58 -1.25 -0.16", "Ti 2.92 -3.73 -0.16", "Ti -2.91 3.73 -0.16", "Ti -3.73 -2.91 -0.16", "Ti 3.73 2.92 -0.16"]}}, "as_the_other_functionals_relaxed_it": {"rev-vdW-DF2": {"lattice_longer_by_percent": 0.1, "bond_from_its_Ti_to_N_ang": 1.9}, "vdW-DF2": {"lattice_longer_by_percent": 2.5, "bond_from_its_Ti_to_N_ang": 1.92}}, "orbital_levels_from_the_vacuum_eV": {"about": "An empty level within 1.2 eV of the vacuum is left out.", "r²SCAN+rVV10": {"free_adsorbate": {"highest_filled": -6.44, "lowest_empty": -1.54}}}, "runs_below": "They are those on the slab with its adsorbate, and any that ran out of memory. The references' had like inputs, and are left out with their warnings. The first steps were stopped after six on purpose, which the DFT code can call a failure.", "run_times": ["run in the DFT code that needed more memory: 54 s on 8 vCPUs (AMD EPYC).", "relaxations with a learned potential, and not DFT (125 atoms): 68 s on one shared H100.", "search for poses with the learned potential PET-MAD-S 1.6.0 and D3 (125 atoms): 2,273 s on 16 vCPUs (AMD EPYC).", "r²SCAN+rVV10 first steps from several poses in the DFT code, 3 runs (125 atoms): 794 to 2,200 s each on 8 vCPUs (AMD EPYC, Intel Xeon).", "r²SCAN+rVV10 relaxation, 2 runs (125 atoms): 90 to 156 s each on 8 vCPUs (AMD EPYC).", "r²SCAN+rVV10 single point (125 atoms): 770 s on 32 vCPUs (Intel Xeon).", "r²SCAN+rVV10 single point, 2 runs (125 atoms): 263 to 337 s each on 16 vCPUs (AMD EPYC).", "rev-vdW-DF2 relaxation (125 atoms): 401 s on 8 vCPUs (AMD EPYC).", "rev-vdW-DF2 single point (125 atoms): 68 s on 16 vCPUs (AMD EPYC).", "vdW-DF2 relaxation (125 atoms): 398 s on 8 vCPUs (AMD EPYC).", "vdW-DF2 single point (125 atoms): 105 s on 16 vCPUs (AMD EPYC)."]}